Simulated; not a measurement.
{"formula": "KCuFe(PO4)2", "space_group": "P2_1/c", "property": "magnetic ground state among collinear orders", "method": {"name": "r²SCAN+U (U = 3 eV on Cu and 2.5 eV on Fe)", "program": "dft", "known_error": "On oxides and halides with a U in our tests, it told rightly whether a magnet has a net moment or is an antiferromagnet in 158 of 184, missed measured ordered moments by 0.3 μB on average, and gave an order to 10 of 11 that really have none. Its competing phases and elements may have used any of our builds. Put on one zero, their energies agreed within 0.13 meV per atom in nine of ten, but about one magnetic run in fifty ended in another state."}, "notes": ["The moments are spins alone, and a site's is that within a sphere whose radius is about 0.4 of its atom's shortest bond.", "A label such as O1 counts that element's sites, in the structure's order.", "In our tests on ten oxides and oxychlorides of divalent Cu, the gap in r²SCAN with a U missed measured ones by 0.4 eV on average, and was from 1.0 too narrow to 0.4 too wide.", "Where Cu is beyond divalent, the gap and the moments can be false: r²SCAN with a U gave both to LaCuO₃, whose films are paramagnetic metals (Wang et al., arXiv:2504.07369, 2025)."], "caution": "Some of these results are doubtful; see the notes after them.", "values": {"magnetic_order": "antiferromagnetic", "kind_of_order_is_decided_in_this_method": true, "net_moment_μB_per_formula_unit": 0.0, "site_moments_μB": {"Cu": [0.71, -0.71], "Fe": [4.04, -4.04], "O1": [0.08, -0.08], "O2": [0.08, -0.08], "O3": [0.08, -0.08], "O4": [0.05, -0.05], "O5": [0.04, -0.04], "O6": [0.06, -0.06]}, "list_of_orders": [{"order": "the ground state's order (spins opposed in all of the Cu–Cu pairs at 3.03 Å, all of the Cu–Fe pairs at 3.60 Å, none at 4.65 Å and all at 4.68 Å)", "energy_meV_per_magnetic_atom": -20}, {"order": "spins opposed in none of the Cu–Cu pairs at 3.03 Å, all of the Cu–Fe pairs at 3.60 Å, all at 4.65 Å and none at 4.68 Å", "energy_meV_per_magnetic_atom": -19.4}, {"order": "spins opposed in all of the Cu–Cu pairs at 3.03 Å, all of the Cu–Fe pairs at 3.60 Å, none at 4.65 Å and none at 4.68 Å", "energy_meV_per_magnetic_atom": -16.7}, {"order": "Cu opposed to Fe (spins opposed in none of the Cu–Cu pairs at 3.03 Å, all of the Cu–Fe pairs at 3.60 Å, all at 4.65 Å and all at 4.68 Å)", "energy_meV_per_magnetic_atom": -14.4}, {"order": "parallel spins", "energy_meV_per_magnetic_atom": 0}]}, "structure": {"cell": {"a": 7.986, "b": 9.949, "c": 9.1, "beta": 116.27}, "sites": [["K", "4e", 0.1567, 0.1364, 0.0744], ["Cu", "4e", 0.4226, 0.1205, 0.5524], ["Fe", "4e", 0.2289, 0.6255, 0.2432], ["P", "4e", 0.1198, 0.5869, 0.8503], ["P", "4e", 0.4864, 0.1589, 0.8578], ["O", "4e", 0.0309, 0.5141, 0.2544], ["O", "4e", 0.0995, 0.7072, 0.7391], ["O", "4e", 0.1017, 0.6304, 0.0034], ["O", "4e", 0.3138, 0.5218, 0.8969], ["O", "4e", 0.3424, 0.235, 0.8932], ["O", "4e", 0.3447, 0.6145, 0.4892], ["O", "4e", 0.3908, 0.0368, 0.742], ["O", "4e", 0.459, 0.7464, 0.7585]], "relaxed_in": "r²SCAN+U (U = 3 eV on Cu and 2.5 eV on Fe)", "starting_structure": "a measured one from the Crystallography Open Database"}, "ground_state": {"method": "r²SCAN+U", "program": "dft", "energy_above_hull_meV_per_atom": 0}, "notes_on_the_results": {"notes": ["By their coarse meshes of k-points, the list's energies can be several meV off.", "Spins are opposed in all of the Cu–Cu pairs at 3.04 Å and in all of the Cu–Fe pairs at 3.61 Å.", "This is the lowest state found from 23 collinear starts. The list's distances and energies, per Cu or Fe atom, are from rougher runs with fewer k-points, on the structure relaxed from parallel spins. With the two compared states relaxed and with the full k-points, this state lies 21 meV per Cu or Fe atom below parallel spins. The list leaves out further states, from −16.1 up.", "The electrons with a U may settle in several states, and this is the lowest that a search found in this cell."]}}